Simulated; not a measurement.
{"formula": "Fr2NaScF6", "space_group": "Fm-3m", "property": "band gap under pressure", "method": {"name": "r²SCAN, from cells of slightly less and more volume with the shape and atoms relaxed, at 0 K", "program": "dft", "known_error": "In our tests of r²SCAN on nine mostly stiff crystals without moments, the gap's dE/d ln V was on average 1.0 eV from the measured one and its dE/dP 7 meV per GPa, though a soft crystal's error per GPa can be many times that."}, "notes": ["The slopes leave out spin–orbit coupling, which can change them.", "The remaining notes are on the crystal's structure and ground state.", "Nearly all the compounds of Fr from which the hull is built are copies of like elements' compounds, so a missing competing phase is likelier than usual.", "The gap of a halide in r²SCAN is typically 25 to 35% too narrow, by our tests.", "With spin–orbit coupling a gap in r²SCAN is usually too narrow, so it needn't be nearer the real one than the gap without."], "caution": "Some of these results are doubtful; see the notes after them.", "values": {"gap_slope_with_pressure_meV_per_GPa": -23.8, "gap_slope_with_log_volume_eV": 0.92, "least_direct_gap_slope_with_log_volume_eV": 1.02, "hydrostatic_bulk_modulus_GPa": 38.8}, "structure": {"cell": {"a": 8.962}, "sites": [["Fr", "8c", 0.25, 0.25, 0.25], ["Na", "4a", 0, 0, 0], ["Sc", "4b", 0.5, 0.5, 0.5], ["F", "24e", 0.2725, 0, 0]], "relaxed_in": "r²SCAN", "starting_structure": "a guess, made by putting other elements into another crystal's structure, with its cell estimated from like compounds, by learned potentials and a fit to DFT's volumes"}, "ground_state": {"method": "r²SCAN", "program": "dft", "energy_above_hull_meV_per_atom": 0, "band_gap_eV": 7.48, "band_gap_with_spin_orbit_eV": 7.05, "magnetic_order": "none"}, "notes_on_the_results": {"notes": ["With 2% less and more volume (steps of 0.02 in ln V), and the shape and atoms relaxed, the pressure changes by +0.82 and −0.73 GPa, which is a bulk modulus of 38.8 GPa.", "The r²SCAN gap changes by −19 meV when squeezed and by +18 meV when stretched, so dE/d ln V is 0.92 eV and dE/dP is −23.8 meV per GPa.", "The least direct gap changes by −22 meV when squeezed and by +19 meV when stretched, so its dE/d ln V is 1.02 eV and its dE/dP is −26.4 meV per GPa.", "A slope of under 1 eV in the volume is within the method's error, so even its sign is unsure."]}, "run_times": {"this_property": ["r²SCAN relaxation in a fixed cell, 3 runs (10 atoms, 6×6×6 k-mesh): from 17 s (1 step) to 30 s (3 steps) on 4 vCPUs (Intel Xeon), summing to 76 s.", "r²SCAN single point with band energies, 3 runs (10 atoms, 4×4×4 k-mesh, bands at 25 k-points): 10 to 14 s each on 4 vCPUs (Intel Xeon), summing to 34 s.", "Together these used 7.3 vCPU-minutes."]}}